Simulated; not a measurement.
{"formula": "Sr2Cu(BO3)2", "space_group": "C2/m", "property": "electric field gradients and quadrupole couplings", "method": {"name": "r²SCAN+U (U = 3 eV on Cu)", "program": "dft", "known_error": "In our tests on 74 crystals, none a known magnet or with a U, 83 quadrupole couplings lay typically 10% from the measured ones, but small ones can be far off, and in four salts with nearly degenerate d orbitals Fe's Mössbauer splittings were mostly 1.6 to 3 times too large."}, "notes": ["The gradients are for atoms at rest. Vzz is the tensor's principal value of largest size. A coupling is the size of eQVzz/h, for the isotope's tabulated quadrupole moment Q (Stone, IAEA, INDC(NDS)-0833, 2021). A site's number counts its element's sites in the structure's order.", "The gradients are those of the magnetic state, whose order, uneven filling of the orbitals or slight distortion can give a site a gradient or an asymmetry that the structure's symmetry forbids. Where it makes a site's atoms differ, the largest is given. An NQR line leaves out the hyperfine field of that order, which would split it.", "The remaining notes are on the crystal's structure and ground state.", "In our tests on ten oxides and oxychlorides of divalent Cu, the gap in r²SCAN with a U missed measured ones by 0.4 eV on average, and was from 1.0 too narrow to 0.4 too wide.", "r²SCAN+U can choose the wrong magnetic order, or give one to a crystal that really has none."], "caution": "Some of these results are doubtful; see the notes after them.", "structure": {"cell": {"a": 9.834, "b": 4.993, "c": 5.886, "beta": 115.84}, "sites": [["Sr", "4i", 0.1992, 0, 0.6943], ["Cu", "2a", 0, 0, 0], ["B", "4i", 0.4719, 0, 0.2344], ["O", "4i", 0.3222, 0, 0.1702], ["O", "8j", 0.0539, 0.263, 0.271]], "relaxed_in": "r²SCAN+U (U = 3 eV on Cu)", "starting_structure": "a calculated one from the Alexandria database"}, "values": {"sites": {"Sr": {"Vzz_1e21_V_per_m2": 5.52, "asymmetry": 0.02, "isotope": "87Sr", "quadrupole_coupling_size_MHz": 40.7, "highest_NQR_line_MHz": 6.78}, "Cu": {"Vzz_1e21_V_per_m2": -8.54, "asymmetry": 0.19, "Vzz_axis": "at 87° to its shortest bond (to O)", "isotope": "63Cu", "quadrupole_coupling_size_MHz": 45.4, "highest_NQR_line_MHz": 22.9}, "B": {"Vzz_1e21_V_per_m2": 2.73, "asymmetry": 0.25, "isotope": "11B", "quadrupole_coupling_size_MHz": 2.68, "highest_NQR_line_MHz": 1.36}, "O1": {"Vzz_1e21_V_per_m2": -6.19, "asymmetry": 0.52, "isotope": "17O", "quadrupole_coupling_size_MHz": 3.83, "highest_NQR_line_MHz": 1.1}, "O2": {"Vzz_1e21_V_per_m2": -6.31, "asymmetry": 0.93, "isotope": "17O", "quadrupole_coupling_size_MHz": 3.91, "highest_NQR_line_MHz": 1.04}}}, "ground_state": {"method": "r²SCAN+U", "program": "dft", "energy_above_hull_meV_per_atom": 6, "magnetic_order": "antiferromagnetic"}, "notes_on_the_results": {"notes": ["By Löwdin's projections, Cu's d orbitals hold 9.29 electrons, and dxy + dx²−y² − (dxz + dyz)/2 − dz² is −0.61, with z along the axis of Vzz. These counts move charge from anions to cations, so they compare only between sites with like neighbours, and to about 0.03 electron. A positive imbalance makes Vzz more positive, but uneven p orbitals, which aren't counted, often outweigh it.", "Where the asymmetry is near 1, Vzz's sign and axis say little.", "The remaining notes are on the crystal's structure and ground state.", "The crystal lies 6 meV per atom above another structure of this formula, a measured one (COD 1510650) in space group P2_1/c.", "The electrons with a U may settle in several states, and this is the lowest that a search found in this cell."]}, "run_times": {"this_property": ["r²SCAN+U single point with electric field gradients (22 atoms, 160 k-points, spin-polarised): 41 s on 16 vCPUs (AMD EPYC).", "r²SCAN+U single point (22 atoms, 160 k-points, spin-polarised): 54 s on 16 vCPUs (AMD EPYC).", "Together these used 25 vCPU-minutes."]}}